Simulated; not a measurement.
{"formula": "Zr5NbFe4", "space_group": "P4/mmm", "property": "altermagnetism and spin splitting", "method": {"name": "r²SCAN", "program": "dft", "known_error": "Its classing of a given order agreed with a second analysis for all 137 antiferromagnets in our tests, so it is as sure as the calculated order and structure."}, "notes": ["The remaining notes are on the crystal's structure and ground state.", "r²SCAN puts the magnetic metals Cr, Fe and Co too low in energy beside many of their compounds, so one that has been made can seem unstable, most of all where that element is among its competing phases.", "r²SCAN can give a metal moments that are too large, or that the real one lacks, and can choose the wrong order."], "structure": {"cell": {"a": 3.212, "c": 16.572}, "sites": [["Zr", "1a", 0, 0, 0], ["Zr", "2g", 0, 0, 0.1898], ["Zr", "2g", 0, 0, 0.3797], ["Nb", "1d", 0.5, 0.5, 0.5], ["Fe", "2h", 0.5, 0.5, 0.0952], ["Fe", "2h", 0.5, 0.5, 0.2866]], "relaxed_in": "r²SCAN", "starting_structure": "a guess, made by putting other elements into a known structure and scaling its cell"}, "values": {"is_altermagnet": false, "largest_spin_moment_within_a_sphere_μB": 1.63}, "ground_state": {"method": "r²SCAN", "program": "dft", "energy_above_hull_meV_per_atom": 127, "magnetic_order": "antiferromagnetic"}, "notes_on_the_results": {"notes": ["In the calculated order, spins are opposed in all of the Fe1–Fe1 pairs at 3.16 Å and in all of the Fe1–Fe2 pairs at 3.17 Å. An element's sites are numbered as they come in the structure. The real crystal's pattern can be another.", "It isn't an altermagnet, since a translation takes one spin's atoms to the other's, which makes the two spins' bands the same at every k-point. None of the orders that were searched is one."]}}